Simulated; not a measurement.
{"material": "amorphous HfO₂", "defect": "Re in place of Hf", "method": "These results are calculated by density functional theory, in the hybrid HSE06 unless a key names another functional. The film is modelled by 6 periodic cells, with no surface, which were chosen from 12 for a low energy and a wide gap. First the learned potential PET-MAD-S 1.6 quenched them from the melt at about 70 K/ps, with springs to keep hot anions from pairing. r²SCAN then aged each by keeping whichever of over 100 local disturbances lowered it, and r²SCAN+rVV10 relaxed it to zero stress. Plain r²SCAN then relaxed its atoms once more. Each site is a random Hf atom of a cell. The film only relaxes about the defect, and isn't melted or annealed with it, so an impurity that was there during growth may be bonded otherwise. Our plane-wave PAW DFT code relaxed each charge at fixed volume and spin, first in r²SCAN (500 eV) from distorted starts and from the neighbouring charges' structures, and then in HSE06 (450 eV) from the best of those, at Γ. Spin–orbit coupling and zero-point motion are left out. Charged cells have Kumagai and Oba's correction, and vertical levels that of Gake et al., both in our own code, with the film's dielectric constants from perturbation theory in r²SCAN, at Γ in one to three of its cells.", "known_error": "In our tests, mostly on vacancies, H and main-group guests in oxides and nitrides, a site's thermodynamic level in HSE06 moved by 0.05 eV in VASP at the same structures (root mean square), by 0.2 in a cell four times as large, and by 0.2 with 60% more starts, which moved a mean of six sites by 0.1. Most hardly moved, and a few by 1 eV or more. Those starts moved HSE06's vertical levels by 0.4 eV, and formation energies in both HSE06 and r²SCAN by 0.2, apart from two sites in Si₃N₄. Where we compared them, HSE06's gaps of such cells lay from about 1.5 eV under measured ones (SiO₂ and AlN) to about 1 over (Nb₂O₅), so whether a level near an edge is in a real film's gap isn't settled.", "check_against_measurements": "In HSE06, eleven vertical levels in amorphous oxides were 0.9 eV from measured absorption, photoemission and detrapping energies (root mean square), which misses our bar of 0.6, though an absorption also has the attraction that these leave out. The error in a change was 1.2 eV, against 2.1 for predicting none. HSE06's thermodynamic levels in two silicate glasses failed against redox potentials in melts: under 80% of pairs were in order, and changes were worse than predicting none. A melt compensates each charge and these cells don't, and the errors follow the defect's charge, by about 1 eV for each unit.", "definitions": "A level is the Fermi level at which two relaxed charges are equal in energy, whatever barrier lies between them. A vertical level keeps the atoms of its first charge, and has no attraction between electron and hole. Each method's edges are its own highest filled and lowest empty levels of the same cell with nothing added. They can be tail states, and they and the film's own traps can lie on the miscoordinated atoms that a fast quench leaves. U is the level at which a charge gains an electron less that at which it loses one. It is given only at sites where every carrier is on or beside the defect, and the spin on the Re changes in both steps with no bond between anions made or broken, so its mean needn't be the difference of the mean levels. A carrier counts as spread if under about half of it lies in a sphere of 15 atoms' volume. So small a cell can't hold a shallow, hydrogen-like state. A state with no unpaired electron is spin-restricted. Each method has its own state of each charge, which is the lowest that it found, except that one with a spread carrier has to be 0.7 eV lower to count, and one with a carrier trapped elsewhere 0.5 eV. Charges that weren't tried can be lower, as the film itself can trap further carriers. A bond is any contact within 0.45 Å of the covalent radii's sum that no third atom bridges at over 80°. Formation energies have the Fermi level at the method's own valence edge, and exchange atoms with hcp Re and hcp Hf. They leave out what the glass itself gained, where undoing the defect shows a gain. If the Re held all the change, its formal valence would be the charge plus 4. An atom's spin or share is that in its Voronoi cell.", "charges_tried": ["+3", "+2", "+1", "0", "−1"], "site": "2 of 6", "place_angstrom": [10.19, 6.52, 2.88], "bonds_of_the_Hf_that_was_there_in_r2scan": "O at 2.00, O at 2.08, O at 2.09, O at 2.15, O at 2.27, O at 2.27, O at 2.49 Å", "the_host_cells_atoms_by_number_of_bonds_in_r2scan": {"Hf": {"6": 9, "7": 20, "8": 6, "9": 1}, "O": {"2": 1, "3": 37, "4": 32, "5": 2}}, "structure_before_relaxing_made_from_the_r2scan_host": {"lattice_angstrom": [[10.716, 0.198, -0.135], [0.195, 10.856, 0.181], [-0.131, 0.181, 10.721]], "positions_angstrom": {"Hf1": [1.67, 3.96, 5.41], "Hf2": [6.84, 9.04, 3.73], "Hf3": [1.4, 0.49, 5.13], "Hf4": [10.37, 1.7, 2.47], "Hf5": [6.75, 5.89, 2.44], "Hf6": [5.94, 1.47, 8.75], "Hf7": [9.3, 11.17, 10.78], "Hf8": [10.06, 5.91, 7.61], "Hf9": [9.34, 3.9, 4.69], "Hf10": [2.89, 4.46, 9.14], "Hf11": [5.9, 4.32, 7.35], "Hf12": [5.94, 4.17, 10.67], "Hf13": [2.96, 1.64, 7.52], "Hf14": [10.06, 9.2, 4.92], "Hf15": [5.26, 6.97, 9.06], "Hf16": [3.14, 9.58, 9.57], "Hf17": [7.66, 6.71, 5.67], "Hf18": [6.6, 9.41, 0.5], "Hf19": [2.44, 4.19, 1.81], "Hf20": [4.82, 9.37, 6.46], "Hf21": [9.97, 4.2, 0.06], "Hf22": [1.61, 8.99, 2.24], "Hf23": [7.77, 9.19, 8.01], "Hf24": [6.88, 1.93, 2.2], "Hf25": [0.23, 10.12, 8.13], "Hf26": [4.4, 6.13, 4.87], "Hf27": [4.11, 7.13, 1.28], "Hf28": [2.0, 7.46, 6.84], "Hf29": [1.72, 1.21, 0.14], "Hf30": [8.98, 7.84, 10.76], "Hf31": [9.47, 2.66, 7.6], "Hf32": [4.57, 2.64, 4.63], "Hf33": [1.31, 6.86, 10.36], "Hf34": [4.22, 10.75, 2.73], "Hf35": [7.54, 0.67, 5.51], "O36": [5.91, 6.32, 6.53], "O37": [1.08, 9.46, 6.24], "O38": [8.3, 10.36, 4.19], "O39": [10.89, 7.74, 1.1], "O40": [1.42, 5.94, 8.25], "O41": [3.9, 3.96, 0.49], "O42": [8.36, 4.91, 6.44], "O43": [4.77, 8.72, 10.52], "O44": [1.63, 2.27, 1.87], "O45": [2.92, 12.92, 5.52], "O46": [9.86, 4.17, 8.78], "O47": [5.77, 6.01, 0.48], "O48": [3.08, 4.05, 3.8], "O49": [10.38, 2.18, 0.23], "O50": [2.34, 2.45, 9.4], "O51": [8.77, 2.79, 3.06], "O52": [10.02, 6.48, 9.68], "O53": [5.26, 10.09, 4.49], "O54": [4.22, 5.5, 7.98], "O55": [8.57, 6.46, 1.55], "O56": [6.48, 1.84, 4.32], "O57": [3.57, 8.38, 7.98], "O58": [6.67, 10.97, 7.29], "O59": [7.33, 10.84, 9.79], "O60": [0.13, 5.08, 4.43], "O61": [7.0, 8.8, 5.87], "O62": [0.42, 2.4, 4.34], "O63": [8.83, 2.14, 5.75], "O64": [1.35, 4.74, 10.56], "O65": [10.68, 10.97, 4.02], "O66": [6.36, 8.0, 1.96], "O67": [7.37, 2.75, 7.96], "O68": [8.59, 9.35, 1.06], "O69": [3.64, 8.67, 2.54], "O70": [2.53, 3.62, 7.25], "O71": [4.54, 1.8, 2.78], "O72": [8.55, 0.98, 1.52], "O73": [10.65, 4.05, 6.44], "O74": [2.51, 5.83, 5.66], "O75": [3.22, 0.0, 0.67], "O76": [6.55, 5.36, 8.98], "O77": [4.63, 5.95, 2.85], "O78": [8.79, 7.82, 4.11], "O79": [1.26, 8.44, 8.75], "O80": [4.18, 0.38, 8.78], "O81": [0.54, 10.55, 1.32], "O82": [3.32, 10.74, 6.54], "O83": [2.19, -0.24, 3.37], "O84": [8.21, 5.38, 3.88], "O85": [5.37, 4.34, 5.25], "O86": [2.31, 6.24, 1.68], "O87": [6.34, 3.89, 2.11], "O88": [6.27, 7.04, 4.18], "O89": [4.9, 2.24, 6.76], "O90": [5.87, 8.63, 8.04], "O91": [10.81, 4.87, 1.8], "O92": [6.27, 1.91, 0.17], "O93": [0.72, 1.14, 7.0], "O94": [8.09, 4.01, 0.23], "O95": [6.27, 10.57, 2.16], "O96": [10.72, 7.36, 6.23], "O97": [2.37, 8.43, 0.4], "O98": [3.75, 7.97, 5.53], "O99": [9.25, 10.14, 6.7], "O100": [8.51, 7.34, 7.49], "O101": [0.61, 8.02, 3.7], "O102": [9.55, 9.42, 9.36], "O103": [4.92, 3.32, 8.99], "O104": [7.22, 8.08, 9.89], "O105": [3.35, 6.57, 10.04], "O106": [1.63, 10.9, 9.43], "O107": [9.58, 1.03, 8.72], "Re108": [10.19, 6.52, 2.88]}}, "gap_in_hse06_ev": 5.43, "gap_in_r2scan_ev": 4.33, "levels": [{"charges": "+3/+2", "above_valence_edge_in_hse06_ev": 1.5, "below_conduction_edge_in_hse06_ev": 3.93, "above_valence_edge_in_r2scan_ev": 1.01}, {"charges": "+2/+1", "above_valence_edge_in_hse06_ev": 2.35, "below_conduction_edge_in_hse06_ev": 3.08, "above_valence_edge_in_r2scan_ev": 1.76}, {"charges": "+1/0", "above_valence_edge_in_hse06_ev": 2.49, "below_conduction_edge_in_hse06_ev": 2.95, "above_valence_edge_in_r2scan_ev": 1.87}, {"charges": "0/−1", "above_valence_edge_in_hse06_ev": 3.51, "below_conduction_edge_in_hse06_ev": 1.93, "above_valence_edge_in_r2scan_ev": 2.69}], "vertical_levels": [{"from_charge": "+3", "to_charge": "+2", "above_valence_edge_in_hse06_ev": 2.63, "below_conduction_edge_in_hse06_ev": 2.81}, {"from_charge": "+2", "to_charge": "+3", "above_valence_edge_in_hse06_ev": 0.28, "below_conduction_edge_in_hse06_ev": 5.16}, {"from_charge": "+2", "to_charge": "+1", "above_valence_edge_in_hse06_ev": 3.39, "below_conduction_edge_in_hse06_ev": 2.04}, {"from_charge": "+1", "to_charge": "+2", "above_valence_edge_in_hse06_ev": 1.09, "below_conduction_edge_in_hse06_ev": 4.34}, {"from_charge": "+1", "to_charge": "0", "above_valence_edge_in_hse06_ev": 3.85, "below_conduction_edge_in_hse06_ev": 1.59}, {"from_charge": "0", "to_charge": "+1", "above_valence_edge_in_hse06_ev": 1.28, "below_conduction_edge_in_hse06_ev": 4.15}, {"from_charge": "0", "to_charge": "−1", "above_valence_edge_in_hse06_ev": 4.82, "below_conduction_edge_in_hse06_ev": 0.61}, {"from_charge": "−1", "to_charge": "0", "above_valence_edge_in_hse06_ev": 2.22, "below_conduction_edge_in_hse06_ev": 3.22}], "u_by_charge_in_hse06_ev": {"+2": 0.85, "+1": 0.14, "0": 1.02}, "states_in_hse06": [{"charge": "+3", "unpaired_electrons": 0, "lowest_of_the_charges_tried_at_fermi_levels": "below 1.50 eV", "formation_energy_in_r2scan_ev": 2.91, "correction_included_in_hse06_ev": 0.51, "bonds_of_the_added_Re": "O at 1.72, O at 1.74, O at 1.84, O at 1.91, O at 1.93, O at 2.13 Å", "unpaired_electrons_tried_in_either_method": [0], "starts": {"HSE06": 1, "r²SCAN": 7}, "largest_force_ev_per_angstrom": 0.035, "relaxed_positions_of_atoms_that_moved_over_0.15_angstrom": {"Hf3": [1.48, 0.35, 5.22], "Hf6": [6.13, 1.4, 8.79], "Hf8": [9.92, 5.97, 7.54], "Hf10": [2.63, 4.49, 9.17], "Hf12": [5.57, 4.1, 10.59], "Hf13": [3.22, 1.69, 7.62], "Hf15": [5.53, 6.94, 8.98], "Hf16": [3.3, 9.57, 9.39], "Hf17": [7.43, 6.66, 5.68], "Hf20": [4.8, 9.19, 6.44], "Hf21": [9.99, 4.34, 0.01], "Hf22": [1.78, 9.17, 2.13], "Hf26": [4.12, 6.06, 4.56], "Hf27": [4.04, 7.09, 1.15], "Hf30": [8.88, 7.54, 11.07], "Hf33": [1.17, 7.12, 10.06], "O36": [5.91, 6.34, 6.99], "O39": [11.04, 7.63, 0.98], "O41": [3.73, 3.79, 0.42], "O47": [5.64, 6.01, 0.32], "O49": [10.31, 2.38, 0.37], "O50": [2.19, 2.47, 9.35], "O54": [4.31, 5.32, 8.51], "O55": [9.34, 6.88, 2.47], "O57": [3.66, 8.04, 8.02], "O58": [6.85, 10.99, 7.37], "O59": [7.38, 10.74, 9.9], "O60": [0.09, 5.47, 4.44], "O61": [6.77, 8.76, 5.94], "O62": [0.33, 2.79, 4.21], "O64": [1.14, 4.77, 10.68], "O65": [10.69, 11.09, 4.11], "O66": [6.76, 7.81, 1.94], "O75": [3.01, -0.02, 0.85], "O76": [6.69, 5.03, 9.12], "O77": [4.62, 5.77, 2.6], "O78": [8.55, 7.94, 4.45], "O79": [1.35, 8.52, 8.59], "O80": [4.3, 0.4, 8.94], "O82": [3.34, 10.64, 6.86], "O84": [7.85, 5.27, 3.98], "O85": [5.21, 4.51, 5.34], "O86": [2.13, 6.26, 2.46], "O87": [6.4, 3.85, 1.84], "O88": [5.98, 7.03, 4.21], "O89": [5.01, 2.19, 6.63], "O90": [5.83, 8.86, 8.21], "O91": [10.92, 4.9, 1.93], "O92": [6.54, 2.03, 0.07], "O93": [0.56, 1.16, 6.91], "O94": [8.42, 5.44, 0.82], "O98": [3.62, 7.89, 5.47], "O103": [4.84, 3.01, 8.9], "O104": [7.32, 7.97, 9.87], "O105": [2.97, 6.36, 10.35], "O107": [9.68, 1.11, 8.85], "Re108": [10.99, 6.52, 2.79]}}, {"charge": "+2", "unpaired_electrons": 1, "carriers": "on or beside the defect", "lowest_of_the_charges_tried_at_fermi_levels": "above 1.50 eV and below 2.35 eV", "formation_energy_in_r2scan_ev": 3.92, "correction_included_in_hse06_ev": 0.24, "bonds_of_the_added_Re": "O at 1.71, O at 1.85, O at 1.90, O at 1.95, O at 1.98, O at 2.16 Å", "atoms_with_most_spin": [{"atom": "Re108", "spin": 0.71}, {"atom": "O60", "spin": 0.12, "from_the_added_atom_angstrom": 1.9, "bonds": "Re at 1.85, Hf at 2.16, Hf at 2.35 Å"}], "unpaired_electrons_tried_in_either_method": [1], "starts": {"HSE06": 1, "r²SCAN": 13}, "largest_force_ev_per_angstrom": 0.026, "relaxed_positions_of_atoms_that_moved_over_0.15_angstrom": {"Hf1": [1.67, 3.85, 5.51], "Hf8": [9.96, 6.01, 7.56], "Hf10": [2.65, 4.5, 9.17], "Hf11": [5.75, 4.27, 7.47], "Hf12": [5.58, 4.13, 10.65], "Hf15": [5.49, 6.96, 9.0], "Hf16": [3.38, 9.57, 9.27], "Hf17": [7.46, 6.66, 5.71], "Hf19": [2.37, 4.05, 1.88], "Hf20": [4.82, 9.12, 6.43], "Hf21": [10.04, 4.38, 0.08], "Hf22": [1.74, 9.17, 2.1], "Hf25": [0.29, 10.25, 8.07], "Hf26": [4.13, 6.04, 4.57], "Hf27": [4.02, 7.09, 1.15], "Hf30": [8.89, 7.57, 11.1], "Hf31": [9.36, 2.8, 7.64], "Hf33": [1.19, 7.17, 10.05], "O36": [5.92, 6.39, 6.99], "O39": [11.06, 7.69, 0.98], "O41": [3.73, 3.85, 0.46], "O45": [3.01, 12.76, 5.54], "O46": [9.7, 4.31, 8.84], "O47": [5.64, 6.03, 0.36], "O49": [10.28, 2.39, 0.32], "O50": [2.13, 2.52, 9.38], "O52": [9.94, 6.66, 9.62], "O54": [4.25, 5.39, 8.41], "O55": [9.39, 6.85, 2.48], "O57": [3.69, 7.95, 8.0], "O58": [6.93, 11.07, 7.4], "O60": [0.12, 5.25, 4.43], "O61": [6.83, 8.81, 5.98], "O64": [1.16, 4.86, 10.68], "O66": [6.85, 7.83, 1.94], "O75": [3.0, -0.01, 0.9], "O76": [6.62, 5.1, 9.13], "O77": [4.65, 5.8, 2.63], "O78": [8.55, 7.91, 4.45], "O79": [1.37, 8.55, 8.54], "O80": [4.25, 0.5, 9.06], "O82": [3.47, 10.47, 7.11], "O84": [7.85, 5.26, 4.02], "O85": [5.21, 4.49, 5.37], "O86": [2.14, 6.2, 2.39], "O87": [6.41, 3.86, 1.9], "O88": [6.0, 7.04, 4.25], "O90": [5.8, 8.94, 8.25], "O91": [10.93, 4.7, 1.99], "O92": [6.5, 2.04, 0.11], "O93": [0.86, 1.17, 6.97], "O94": [8.41, 5.45, 0.82], "O97": [2.43, 8.49, 0.25], "O98": [3.6, 7.87, 5.43], "O102": [9.62, 9.54, 9.27], "O103": [4.81, 3.12, 8.99], "O105": [3.01, 6.41, 10.29], "O106": [1.81, 10.9, 9.36], "O107": [9.7, 1.18, 8.75], "Re108": [11.03, 6.48, 2.78]}}, {"charge": "+1", "unpaired_electrons": 2, "carriers": "on or beside the defect", "lowest_of_the_charges_tried_at_fermi_levels": "above 2.35 eV and below 2.49 eV", "formation_energy_in_r2scan_ev": 5.68, "correction_included_in_hse06_ev": 0.04, "bonds_of_the_added_Re": "O at 1.83, O at 1.84, O at 1.99, O at 2.02, O at 2.04, O at 2.15 Å", "atoms_with_most_spin": [{"atom": "Re108", "spin": 1.39}, {"atom": "O55", "spin": 0.16, "from_the_added_atom_angstrom": 1.8, "bonds": "Re at 1.83, Hf at 2.10, Hf at 2.48 Å"}, {"atom": "O60", "spin": 0.11, "from_the_added_atom_angstrom": 1.8, "bonds": "Re at 1.84, Hf at 2.13, Hf at 2.42 Å"}], "unpaired_electrons_tried_in_either_method": [0, 2], "starts": {"HSE06": 1, "r²SCAN": 14}, "largest_force_ev_per_angstrom": 0.035, "relaxed_positions_of_atoms_that_moved_over_0.15_angstrom": {"Hf1": [1.66, 3.83, 5.49], "Hf3": [1.3, 0.51, 5.02], "Hf5": [7.03, 5.77, 2.26], "Hf10": [2.7, 4.47, 9.14], "Hf11": [5.77, 4.29, 7.47], "Hf12": [5.61, 4.12, 10.68], "Hf16": [3.44, 9.56, 9.25], "Hf17": [7.45, 6.71, 5.75], "Hf18": [6.67, 9.28, 0.53], "Hf19": [2.37, 4.03, 1.89], "Hf20": [4.84, 9.03, 6.39], "Hf21": [10.1, 4.37, 0.05], "Hf22": [1.75, 9.12, 2.08], "Hf26": [4.14, 6.07, 4.56], "Hf30": [8.97, 7.59, 11.05], "Hf31": [9.34, 2.77, 7.64], "Hf33": [1.28, 7.11, 10.04], "O36": [5.95, 6.49, 7.06], "O39": [11.11, 7.67, 0.95], "O41": [3.77, 3.88, 0.48], "O45": [3.03, 12.73, 5.53], "O49": [10.3, 2.37, 0.3], "O50": [2.16, 2.5, 9.39], "O52": [10.01, 6.65, 9.59], "O54": [4.21, 5.39, 8.24], "O55": [9.26, 6.83, 2.34], "O57": [3.66, 7.93, 7.98], "O58": [7.01, 11.15, 7.49], "O59": [7.32, 10.82, 9.95], "O60": [0.04, 5.24, 4.37], "O61": [6.91, 8.99, 6.07], "O64": [1.23, 4.89, 10.64], "O66": [6.74, 7.84, 2.02], "O74": [2.38, 5.72, 5.63], "O75": [3.04, -0.02, 0.88], "O76": [6.55, 5.13, 9.15], "O77": [4.84, 5.86, 2.7], "O78": [8.5, 7.92, 4.47], "O79": [1.33, 8.51, 8.52], "O80": [4.26, 0.51, 9.05], "O82": [3.52, 10.43, 7.09], "O84": [7.77, 5.29, 4.06], "O85": [5.2, 4.52, 5.4], "O86": [2.22, 6.17, 2.35], "O87": [6.47, 3.84, 1.91], "O88": [5.86, 7.28, 4.54], "O90": [5.74, 8.97, 8.29], "O91": [10.96, 4.59, 1.94], "O92": [6.48, 2.03, 0.14], "O93": [0.88, 1.13, 6.96], "O94": [8.41, 5.38, 0.65], "O97": [2.46, 8.47, 0.23], "O98": [3.49, 7.88, 5.4], "O101": [0.61, 8.15, 3.55], "O103": [4.8, 3.16, 9.01], "O105": [3.17, 6.43, 10.21], "O106": [1.85, 10.87, 9.31], "O107": [9.72, 1.16, 8.75], "Re108": [11.02, 6.45, 2.72]}}, {"charge": "0", "unpaired_electrons": 3, "carriers": "on or beside the defect", "lowest_of_the_charges_tried_at_fermi_levels": "above 2.49 eV and below 3.51 eV", "formation_energy_in_r2scan_ev": 7.55, "bonds_of_the_added_Re": "O at 1.95, O at 1.99, O at 2.02, O at 2.04, O at 2.08, O at 2.14 Å", "atoms_with_most_spin": [{"atom": "Re108", "spin": 2.19}, {"atom": "O55", "spin": 0.18, "from_the_added_atom_angstrom": 1.9, "bonds": "Re at 1.95, Hf at 2.09, Hf at 2.21 Å"}, {"atom": "O60", "spin": 0.14, "from_the_added_atom_angstrom": 2.0, "bonds": "Re at 1.99, Hf at 2.03, Hf at 2.28 Å"}, {"atom": "O91", "spin": 0.11, "from_the_added_atom_angstrom": 2.0, "bonds": "Re at 2.02, Hf at 2.07, Hf at 2.13 Å"}], "unpaired_electrons_tried_in_either_method": [1, 3], "starts": {"HSE06": 1, "r²SCAN": 15}, "largest_force_ev_per_angstrom": 0.036, "relaxed_positions_of_atoms_that_moved_over_0.15_angstrom": {"Hf3": [1.31, 0.5, 5.01], "Hf5": [7.14, 5.79, 2.24], "Hf8": [9.97, 6.01, 7.54], "Hf9": [9.2, 4.04, 4.7], "Hf10": [2.73, 4.46, 9.11], "Hf11": [5.76, 4.32, 7.45], "Hf12": [5.63, 4.14, 10.7], "Hf16": [3.46, 9.58, 9.23], "Hf17": [7.43, 6.73, 5.76], "Hf18": [6.68, 9.26, 0.55], "Hf19": [2.38, 4.05, 1.89], "Hf20": [4.84, 8.97, 6.36], "Hf21": [10.14, 4.36, 0.02], "Hf22": [1.77, 9.11, 2.06], "Hf26": [4.08, 6.1, 4.51], "Hf28": [1.92, 7.45, 6.7], "Hf30": [8.98, 7.56, 11.03], "Hf31": [9.31, 2.76, 7.64], "Hf33": [1.33, 7.09, 10.02], "O36": [5.96, 6.56, 7.09], "O39": [11.13, 7.63, 0.94], "O45": [3.05, 12.69, 5.52], "O49": [10.32, 2.36, 0.29], "O50": [2.17, 2.49, 9.38], "O52": [10.05, 6.65, 9.57], "O54": [4.18, 5.41, 8.14], "O55": [9.12, 6.76, 2.3], "O57": [3.64, 7.94, 7.96], "O58": [7.07, 11.2, 7.56], "O59": [7.31, 10.83, 9.99], "O61": [6.92, 9.1, 6.09], "O64": [1.28, 4.91, 10.61], "O66": [6.68, 7.86, 2.06], "O67": [7.34, 2.89, 8.05], "O68": [8.71, 9.25, 1.01], "O69": [3.77, 8.65, 2.46], "O74": [2.34, 5.73, 5.6], "O75": [3.06, -0.02, 0.86], "O76": [6.51, 5.17, 9.14], "O77": [4.97, 5.88, 2.74], "O78": [8.46, 7.93, 4.47], "O79": [1.29, 8.49, 8.51], "O80": [4.25, 0.54, 9.04], "O82": [3.54, 10.42, 7.08], "O84": [7.69, 5.3, 4.1], "O85": [5.16, 4.57, 5.4], "O86": [2.4, 6.16, 2.42], "O87": [6.53, 3.85, 1.91], "O88": [5.78, 7.39, 4.65], "O90": [5.72, 8.99, 8.29], "O91": [11.0, 4.61, 1.89], "O92": [6.47, 2.04, 0.15], "O93": [0.89, 1.11, 6.94], "O94": [8.43, 5.31, 0.55], "O97": [2.46, 8.47, 0.21], "O98": [3.42, 7.9, 5.37], "O101": [0.58, 8.17, 3.51], "O102": [9.59, 9.54, 9.28], "O103": [4.79, 3.21, 9.02], "O105": [3.25, 6.44, 10.18], "O106": [1.86, 10.86, 9.3], "O107": [9.73, 1.16, 8.76], "Re108": [11.01, 6.47, 2.66]}}, {"charge": "−1", "unpaired_electrons": 2, "carriers": "on or beside the defect", "lowest_of_the_charges_tried_at_fermi_levels": "above 3.51 eV", "formation_energy_in_r2scan_ev": 10.24, "correction_included_in_hse06_ev": 0.13, "bonds_of_the_added_Re": "O at 1.97, O at 2.05, O at 2.07, O at 2.12, O at 2.13, O at 2.14 Å", "atoms_with_most_spin": [{"atom": "Re108", "spin": 1.56}, {"atom": "O55", "spin": 0.14, "from_the_added_atom_angstrom": 2.0, "bonds": "Re at 1.97, Hf at 2.07, Hf at 2.14 Å"}], "unpaired_electrons_tried_in_either_method": [0, 2, 4], "starts": {"HSE06": 1, "r²SCAN": 15}, "largest_force_ev_per_angstrom": 0.016, "relaxed_positions_of_atoms_that_moved_over_0.15_angstrom": {"Hf3": [1.32, 0.48, 4.97], "Hf4": [10.35, 1.87, 2.39], "Hf5": [7.12, 5.8, 2.24], "Hf6": [6.03, 1.51, 8.87], "Hf9": [9.18, 4.05, 4.71], "Hf11": [5.78, 4.32, 7.45], "Hf12": [5.69, 4.16, 10.72], "Hf14": [10.03, 9.15, 4.75], "Hf16": [3.5, 9.61, 9.27], "Hf17": [7.45, 6.74, 5.77], "Hf18": [6.69, 9.25, 0.56], "Hf19": [2.44, 3.99, 1.88], "Hf20": [4.84, 8.98, 6.37], "Hf21": [10.18, 4.44, 0.07], "Hf22": [1.71, 9.06, 2.04], "Hf26": [4.14, 6.08, 4.59], "Hf28": [1.91, 7.43, 6.7], "Hf29": [1.65, 1.1, 0.04], "Hf30": [9.0, 7.52, 11.07], "Hf31": [9.31, 2.77, 7.66], "Hf33": [1.34, 7.06, 10.03], "O36": [5.93, 6.64, 7.07], "O37": [1.07, 9.47, 6.06], "O39": [11.1, 7.77, 0.88], "O44": [1.79, 2.07, 1.84], "O45": [3.08, 12.66, 5.49], "O49": [10.39, 2.36, 0.28], "O50": [2.2, 2.48, 9.35], "O52": [10.05, 6.62, 9.58], "O55": [9.02, 6.77, 2.34], "O57": [3.61, 7.98, 7.98], "O58": [7.16, 11.24, 7.6], "O59": [7.3, 10.85, 10.03], "O60": [-0.01, 5.04, 4.29], "O61": [6.9, 9.22, 6.09], "O64": [1.33, 4.89, 10.6], "O65": [10.63, 11.05, 3.87], "O66": [6.65, 7.87, 2.09], "O67": [7.35, 2.93, 8.1], "O68": [8.72, 9.24, 1.01], "O74": [2.34, 5.73, 5.57], "O76": [6.49, 5.22, 9.12], "O77": [4.91, 5.89, 2.77], "O78": [8.45, 7.95, 4.51], "O79": [1.2, 8.43, 8.5], "O80": [4.27, 0.57, 9.01], "O81": [0.54, 10.54, 1.14], "O82": [3.56, 10.43, 7.06], "O84": [7.67, 5.3, 4.13], "O85": [5.21, 4.54, 5.41], "O86": [2.32, 6.1, 2.19], "O87": [6.49, 3.84, 1.96], "O88": [5.8, 7.4, 4.66], "O90": [5.71, 9.02, 8.31], "O91": [11.05, 4.34, 1.94], "O92": [6.49, 2.05, 0.16], "O93": [0.91, 1.08, 6.91], "O94": [8.37, 5.24, 0.57], "O97": [2.49, 8.43, 0.18], "O98": [3.43, 7.88, 5.39], "O99": [9.34, 10.17, 6.58], "O101": [0.53, 8.09, 3.43], "O102": [9.55, 9.57, 9.24], "O105": [3.3, 6.42, 10.12], "O106": [1.87, 10.83, 9.26], "O107": [9.75, 1.16, 8.75], "Re108": [10.95, 6.35, 2.45]}}]}